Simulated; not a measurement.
{"formula": "Sr5Ge2N6", "space_group": "C2/c", "property": "point defect", "of": {"defect": "Sr vacancy", "site": ["Sr", "8f", 0.1553, 0.4122, 0.7155]}, "method": {"name": "r²SCAN supercell at one k-point, searched from several starting structures in PBEsol, corrected for its size, and set against HSE06's band edges", "program": "VASP 6.6.1, with our DFT code for the band edges and the permittivity, and pydefect 0.10.1 for the correction", "known_error": "This sort of defect wasn't checked systematically, but donors' levels deeper than 0.1 eV were 0.4 eV from measured ones on average, and anion vacancies' 0.6 eV, and localised holes were up to 0.8 eV too deep; formation energies were 0.5 eV off for Schottky and Frenkel pairs, nearly all in halides, and a like calculation of neutral oxygen vacancies was 0.8 eV off."}, "notes": ["At a charge of 0 or above, the vacancy's holes can bond the anions around it in many ways. So further starting structures brought those anions together, or moved one towards the empty site. The most promising new structures, if any, were also relaxed in r²SCAN, and count where it finds them clearly lower. A still lower one isn't ruled out.", "The remaining notes are on the crystal's structure and ground state.", "The gap in r²SCAN is typically 20 to 30% too narrow, by our tests."], "caution": "Some of these results are doubtful; see the notes after them.", "values": {"host_band_gap_eV": 2.51, "stable_charges": [0, -1, -2], "further_charges_may_be_stable": true, "transition_levels": [{"charges": "0/-1", "above_valence_band_eV": null, "below_conduction_band_eV": null}, {"charges": "-1/-2", "above_valence_band_eV": 0.79, "below_conduction_band_eV": 1.71, "kind": "hole localised at the defect"}], "formation_energy_with_fermi_level_at_valence_band_top_eV": {"0": null, "-1": 5.04, "-2": 5.83}, "formation_energy_with_fermi_level_in_mid_gap_eV": 3.32, "growth_for_these_energies": {"chemical_potentials_from_elements_at_0_K_eV": {"Sr": -0.76}, "in_equilibrium_with": ["solid Sr₂GeN₂ from the Materials Project", "solid Sr₃GeN₃ from OQMD"]}, "unpaired_electrons": {"-1": 1, "-2": 0}, "capture_of_a_carrier": {"charge_before": -1, "captures": "electron", "zero_phonon_line_eV": 1.71, "relaxation_energy_eV": 0.59, "mean_phonon_energy_meV": 49, "huang_rhys_factor": 12.1, "classical_barrier_to_nonradiative_capture_eV": 0.54, "emission_peak_if_radiative_eV": 1.12, "emission_width_at_300_K_eV": 0.47}}, "structure": {"cell": {"a": 10.381, "b": 6.556, "c": 13.561, "beta": 100.17}, "sites": [["Sr", "4e", 0, 0.1215, 0.25], ["Sr", "8f", 0.0581, 0.2344, 0.9968], ["Sr", "8f", 0.1553, 0.4122, 0.7155], ["Ge", "8f", 0.223, 0.3746, 0.4239], ["N", "8f", 0.0564, 0.4613, 0.373], ["N", "8f", 0.1484, 0.0435, 0.6483], ["N", "8f", 0.2169, 0.0744, 0.4364]], "relaxed_in": "r²SCAN", "starting_structure": "a calculated one from the Materials Project"}, "ground_state": {"method": "r²SCAN", "program": "our DFT code", "energy_above_hull_meV_per_atom": 0, "magnetic_order": "none"}, "notes_on_the_results": {"notes": ["Charges from +2 to −2 were calculated, in a supercell of 78 atoms whose images lie 10.4 Å apart. There, at one mean-value k-point, away from Γ, VASP relaxed 35 defect structures with PBEsol, and then, with r²SCAN, the best at each charge that the defect held. A relaxation stops, often at its first step in the second functional, once it is predicted to gain under 4 meV more in the first or 8 meV in the second, and that gain is counted. One that runs out of steps may have up to 50 meV left. The size correction (after Kumagai and Oba) uses a static permittivity of 17 to 37 by axis. Of three sites it is on the one that is lowest at a charge of −2, by 0.01 and 0.26 eV in PBEsol. Its other charges were started only there, and on another site its levels may differ.", "Aligned by the mean electrostatic potential, HSE06's valence-band top lies 0.54 eV below r²SCAN's, and its conduction-band bottom 0.09 eV above r²SCAN's, whose gap is 1.87 eV with the supercell's settings. Unless it is said below, a deep level stays put while those edges move, so its depth changes by that edge's shift.", "The level (0/−1) isn't given: a further hole may well be held like the one before it, but this method can't show how deeply. At the level (−1/−2) the hole is localised on a pair of N that were 3.05 Å apart. Its energy is taken from the orbital that it empties, in the distorted cell with that orbital filled, since r²SCAN would spread it out, and moves with the valence-band top from r²SCAN to HSE06. It isn't known whether the defect can turn positive.", "At a charge of −2, its 5 nearest N (at first 2.46 to 2.66 Å away) move about 0.15 Å outwards. At a charge of −1 the defect has the localised hole. It is shared by two N, which close from 3.05 to 2.81 Å and hold 49% and 23% of its orbital.", "By these energies the crystal can't form from N₂ at 1000 K and 1 bar (−1.03 eV for N), so the growth that needs the least of that gas is taken, whether or not it is the best.", "At a charge of −1 the defect can capture an electron from the conduction-band bottom, which frees 1.71 eV. The atoms then move, by 2.7 amu^½ Å in mass-weighted distance, and give 0.59 eV to phonons, so the emission peaks at 1.12 eV. Of that relaxation, 0.20 eV is the correction for the cell's size, mostly for the ions' polarisation beyond it. The motion and its forces are only those within the cell. By the forces that set off that motion, the phonons' mean energy is 49 meV, and so the Huang–Rhys factor is 12. That makes the band 0.40 eV wide at half its height in the cold, and 0.47 eV at 300 K. The two states' parabolas cross 0.54 eV up, which is the classical barrier to capture without light. Any error in HSE06's gap passes into these energies. Stiff modes rule the phonons' mean energy, so the Huang–Rhys factor is a lower bound. In our tests in GaN, this method's emission peaks were 0.15 to 0.9 eV too low.", "These further numbers aren't settled. States at a charge of +2 and 0 aren't counted, since this method can't put a further, loosely held hole on the same footing as the trapped first one. If they are counted, then by r²SCAN's own states, at +2, +1, 0, −1 and −2, without the trapped one, the metastable (0/−1) lies 0.73 eV above the valence-band top, and (+2/−2) lies 0.78 eV above the valence-band top. A carrier in a wide orbital is counted from its band edge there, and moves with it from r²SCAN to HSE06. The energy of so spread a hole depends on the cell. At its one k-point, the perfect crystal's highest filled level lies 0.09 eV below the valence-band top.", "By this method a hole also traps itself in the perfect crystal, by perhaps 0.21 eV, so no more than the rest of its depth binds it to the defect.", "These numbers aren't settled, and are only for information. With the Fermi level at the valence-band top, the formation energy came out at 5.00 eV or less at a charge of 0. A bound isn't a run's energy, but that of the next charge with a weakly bound carrier added.", "HSE06 often makes so wide a gap too narrow, by a few tenths of an eV or, in the widest, by over 2 eV, so levels may lie further from one edge or both than is given, and one just inside the true gap may be missed. The edges' error also passes into the formation energies of charged states, and of those with a shallow or localised carrier."]}, "run_times": {"this_property": ["Our DFT code, r²SCAN single point (26 atoms, 24 k-points): 23 s on 4 vCPUs (AMD EPYC).", "Our DFT code, HSE06 single point with band energies (26 atoms, 30 k-points, bands at 3 k-points): 4.0 min on 16 vCPUs (AMD EPYC).", "Our DFT code, r²SCAN single point with band energies (26 atoms, 50 k-points, bands at 4 k-points): 26 s on 16 vCPUs (Intel Xeon).", "Our DFT code, r²SCAN DFPT Γ-point phonons, permittivity and Born charges with their ground state (26 atoms, 32 k-points, further k-points of its own for the field's response): 2.4 min on 16 vCPUs (AMD EPYC).", "Our DFT code, r²SCAN DFPT Γ-point phonons with their ground state (26 atoms, 147 k-points): 4.1 min on 16 vCPUs (AMD EPYC).", "pydefect, finite-size charge corrections, 38 runs: 2 to 7 s each on 4 vCPUs (AMD EPYC), summing to 1.8 min.", "Its runs, timed or not, include those on the perfect crystal, and any on an element, but not those behind its hull of competing phases."]}}